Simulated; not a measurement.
{"series": "In on B's site in different crystals", "what_changes": "the host, in order of its band gap", "about": "These values are gathered from the members' own records, and the series may have further members that aren't given here. A pair of members is compared in the methods that have both. The methods disagree on it if two put it in opposite orders, each by more than any stated margin, and it's otherwise too close to tell if one is within that margin. Signs are counted likewise. A percentage is null where the mean size is within the margin. Agreement between methods doesn't show that they're right.", "quantities": [{"quantity": "the acceptor level, at which it turns negative, in eV above the valence-band top", "methods_and_checks": ["Each member is one guest atom in a supercell at one k-point, corrected for the cell's size, and usually by a larger cell in r²SCAN, which in narrow gaps has four. With VASP its structures were searched for in PBEsol and relaxed in r²SCAN, with rVV10 where that is named. The hybrids HSE06 and DD-RSH-CAM, in our DFT code, start mainly from those and from each other's, and r²SCAN's levels are set against HSE06's band edges, so the three aren't independent. Spin–orbit coupling is left out. Where an element has several sites, members may be on different ones. A value that isn't settled is left out, and the members' own records have further doubts. On 104 measured levels r²SCAN was 14% of the gap off on average, which passed our mark. It missed on 3d metals on a site and in Ge. On 105 measured levels HSE06 was 13% of the gap off on average, which passed our mark. It missed on 3d metals on a site, on interstitials and in Ge. On 98 measured levels DD-RSH-CAM was 16% of the gap off on average, which passed our mark. It missed on 3d metals on a site, on interstitials, in Ge, on single acceptors, on interstitial hydrogen and on 3d metals. The tests of the method as it's run here weren't blind: the calculation, and our rules for which values count, were refined after results on those cases had been seen, though nothing was fitted to them. In earlier blind tests against measurement, all three passed our mark on hydrogen and missed it on single donors, and r²SCAN passed it on 3d metals and missed it on single acceptors. A level in the gap is never negative, so the tally of signs says nothing here."], "members": [{"member": "BAs (F-43m)", "note": "None was found in r²SCAN and HSE06. It isn't settled in DD-RSH-CAM."}, {"member": "BP (F-43m)", "note": "None was found in r²SCAN. None is counted, though there may be one, in DD-RSH-CAM. It isn't settled in HSE06."}, {"member": "Al7BN8 (Cm)", "note": "It is (0/−2) in each method.", "r²SCAN": 4.84, "HSE06": 4.69, "DD-RSH-CAM": 5.34}, {"member": "BN (P6_3/mmc)", "note": "It is (0/−2) in HSE06 and DD-RSH-CAM.", "r²SCAN+rVV10": 3.96, "HSE06": 4.08, "DD-RSH-CAM": 4.94}], "agreement": {"margin": 0.05, "all methods": {"on_each_member's_sign": {"agree": 2, "disagree": 0}, "on_each_pair's_order": {"agree": 1, "disagree": 0}}, "DD-RSH-CAM against HSE06": {"on_each_member's_sign": {"agree": 2, "disagree": 0}, "on_each_pair's_order": {"agree": 1, "disagree": 0}, "mean_difference": 0.755, "mean_absolute_difference_as_percent_of_the_mean_size": 17.2, "mean_absolute_difference_in_changes_between_members_as_percent_of_their_mean_size": 34.4}}}, {"quantity": "formation energy from the elements at 0 K, with the Fermi level in mid-gap, in eV", "methods_and_checks": ["The guest comes from its element at 0 K, and any atom that it replaces returns to its own, so no compound limits their chemical potentials. The Fermi level is in the middle of HSE06's gap, and each method has its own lowest charge there. The elements have r²SCAN's structures and magnetic orders in each method, but for weak moments and moves worth under 0.05 eV, and any change that r²SCAN found in a larger supercell is added in each. Unless it's noted otherwise, the r²SCAN and rev-vdW-DF2 values are VASP's, shifted by our DFT code's difference from it on single points in r²SCAN. The HSE06 value comes from the same code and supercells as its levels, with no dispersion forces. The rev-vdW-DF2 value comes from single points in VASP on r²SCAN's structures and spins, at each charge within 0.5 eV of the lowest in r²SCAN. HSE06's and rev-vdW-DF2's formation energies haven't been checked against measurements."], "members": [{"member": "BAs (F-43m)", "r²SCAN": 3.05, "HSE06": 3.04, "rev-vdW-DF2": 3.24}, {"member": "BP (F-43m)", "r²SCAN": 4.63, "rev-vdW-DF2": 4.67}, {"member": "Al7BN8 (Cm)", "r²SCAN": 0.46, "HSE06": 0.55, "rev-vdW-DF2": 1.0}, {"member": "BN (P6_3/mmc)", "r²SCAN+rVV10": 7.18, "HSE06": 7.48, "rev-vdW-DF2": 7.34}], "agreement": {"margin": 0.1, "all methods": {"on_each_member's_sign": {"agree": 4, "disagree": 0}, "on_each_pair's_order": {"agree": 5, "disagree": 0}}, "r²SCAN against rev-vdW-DF2": {"on_each_member's_sign": {"agree": 3, "disagree": 0}, "on_each_pair's_order": {"agree": 3, "disagree": 0}, "mean_difference": -0.257, "mean_absolute_difference_as_percent_of_the_mean_size": 8.6, "mean_absolute_difference_in_changes_between_members_as_percent_of_their_mean_size": 13.6}, "HSE06 against rev-vdW-DF2": {"on_each_member's_sign": {"agree": 3, "disagree": 0}, "on_each_pair's_order": {"agree": 3, "disagree": 0}, "mean_difference": -0.17, "mean_absolute_difference_as_percent_of_the_mean_size": 6.8, "mean_absolute_difference_in_changes_between_members_as_percent_of_their_mean_size": 9.3}}}]}